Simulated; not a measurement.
{"formula": "La2AlGe2", "space_group": "C2/m", "property": "plasma frequency and Fermi velocity", "method": {"name": "r²SCAN", "program": "The DFT code and BoltzTraP2 26.3.1", "known_error": "In our tests on 28 metals, its plasma frequencies missed the measured ones by 13% in the median and were mostly too high, most of all in the magnets Fe and FeSn, at 1.7 and 2.6 times the measured."}, "notes": ["BoltzTraP2 interpolated the bands from 1713 irreducible k-points. The sums over the Fermi surface are at 300 K, without spin–orbit coupling. The plasma frequency is Drude's, unscreened. All electrons are taken to have one mean free path λ, which isn't calculated. Correlations that make electrons heavier are left out."], "values": {"plasma_frequency_eV": 2.01, "rms_fermi_velocity_1e5_m_per_s": 3.58, "resistivity_times_mean_free_path_1e-16_ohm_m2": 46.8, "lowest_plasma_frequency_eV": 1.81, "highest_plasma_frequency_eV": 2.27, "resistivity_times_mean_free_path_along_best_axis_1e-16_ohm_m2": 37.0, "resistivity_times_mean_free_path_along_worst_axis_1e-16_ohm_m2": 57.7}, "structure": {"cell": {"a": 11.515, "b": 4.313, "c": 11.001, "beta": 111.28}, "sites": [["La", "4i", 0.0906, 0, 0.4113], ["La", "4i", 0.2998, 0, 0.8547], ["Al", "4i", 0.4425, 0, 0.1969], ["Ge", "4i", 0.0526, 0, 0.9192], ["Ge", "4i", 0.3413, 0, 0.3594]], "relaxed_in": "r²SCAN", "starting_structure": "a calculated one from the Alexandria database"}, "ground_state": {"method": "r²SCAN", "program": "dft", "energy_above_hull_meV_per_atom": 34, "magnetic_order": "none"}, "notes_on_the_results": {"notes": ["The plasma frequency is 2.27 eV at 6° from [10−1], 1.93 along b and 1.81 at 3° from [101], with a root mean square of 2.01. On their own k-mesh, these sums have 0.31 states per eV and atom at the Fermi level.", "The resistivity times λ is 37.0 × 10⁻¹⁶ Ω m² at 7° from [10−1], 50.6 along b and 57.7 at 4° from [101], with a harmonic mean of 46.8."]}, "run_times": {"this_property": ["r²SCAN single point with band energies, 7 runs (10 atoms, 180 k-points): from 12 s (bands at 82 k-points) to 60 s (bands at 1,713 k-points) on 16 vCPUs, summing to 3.2 min.", "BoltzTraP2, band interpolation and Boltzmann transport, 4 runs (10 atoms): from 3 s (4 bands, 82 irreducible k-points) to 12 s (5 bands, 1,713 irreducible k-points) on 4 vCPUs (Intel Xeon), summing to 22 s.", "Together these used 53 vCPU-minutes."]}}